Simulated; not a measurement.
{"formula": "Sr2PdNpO6", "space_group": "C2/m", "property": "effective masses", "method": {"name": "r²SCAN without spin–orbit coupling or phonons, as the bare bands' conductivity masses, averaged over each edge's carriers at 300 K", "program": "The DFT code and BoltzTraP2 26.3.1", "known_error": "We have no test on magnets or on f bands, whose masses depend strongly on the functional."}, "notes": ["A carrier's mass is the harmonic mean over directions.", "The distance to the next band is the least at one k-point, among the states within 0.1 eV of the edge.", "The moments are held in their order, which a real crystal may have lost at 300 K. Another order, even of nearly the same energy, can halve or double a heavy mass.", "Values are capped at 50 mₑ. A heavier mass is only rough, and the interpolation's noise can make it far too light.", "In reality an actinide's 5f bands are much changed by spin–orbit coupling and by correlation, which are left out, so the figures for any edge that is made of them are only a rough guide.", "The remaining notes are on the crystal's structure and ground state.", "A partly filled 5f shell has several states in r²SCAN, and a calculation can end in one that is up to 0.1 eV per atom above the lowest, with another gap and another ranking of the magnetic orders.", "The ground state's moments on neptunium are the spins alone, without the orbital moments that spin–orbit coupling brings. The real moments on neptunium, and their order, may be quite different, or they may vanish.", "r²SCAN puts the filled 5f levels of neptunium too high and the empty ones too low, so the real gap may be much wider than r²SCAN's, as it was by 1.5 to 2 eV in our tests of three dioxides.", "r²SCAN can choose the wrong magnetic order, or give one to a crystal that really has none."], "caution": "Some of these results are doubtful; see the notes after them.", "values": {"electron_mass_mₑ": 1.5, "electron_masses_by_direction_mₑ": {"along b": 0.96, "along c": 1.0, "normal to the bc plane": "over 50"}, "electron_density_of_states_mass_mₑ": 3.8, "effective_density_of_conduction_states_at_300_K_per_cm3": 1.8e+20, "distance_to_the_next_conduction_band_of_its_spin_eV": 0.62, "hole_mass_mₑ": 2.7, "hole_masses_by_direction_mₑ": {"at 4° from c": 1.5, "along b": 3.0, "at 4° from the normal to the bc plane": 9.4}, "hole_density_of_states_mass_mₑ": 5.9, "effective_density_of_valence_states_at_300_K_per_cm3": 3.6e+20, "distance_to_the_next_valence_band_of_its_spin_eV": 0.09}, "structure": {"cell": {"a": 11.033, "b": 5.623, "c": 5.326, "beta": 114.88}, "sites": [["Sr", "4i", 0.238, 0, 0.7094], ["Pd", "2a", 0, 0, 0], ["Np", "2d", 0, 0.5, 0.5], ["O", "4i", 0.317, 0, 0.2114], ["O", "8j", 0.0732, 0.2423, 0.3062]], "relaxed_in": "r²SCAN", "starting_structure": "a calculated one from the Alexandria database"}, "ground_state": {"method": "r²SCAN", "program": "dft", "energy_above_hull_meV_per_atom": 57, "magnetic_order": "antiferromagnetic"}, "notes_on_the_results": {"notes": ["Electrons: 0.96 mₑ along b, 1.04 along c and 1200 normal to the bc plane, with a harmonic mean of 1.50. Their density-of-states mass, with all bands and valleys, is 3.78 mₑ. At the edge's own wavevector, the next band of its spin lies 0.74 eV higher. Among the states within 0.1 eV of the edge, that vertical distance falls to about 0.62 eV.", "The gap of these bands, 1.18 eV, is well under HSE06's, 2.58, so their edges may be other states than the real ones, or have other shapes.", "The magnetic cell is twice as large as the crystal's primitive cell. That folds the bands, so the next band can be the same one, brought from another wavevector."]}, "run_times": {"this_property": ["r²SCAN single point with band energies, 5 runs (20 atoms, 128 k-points, spin-polarised): from 61 s (bands at 268 k-points) to 2.1 min (bands at 299 k-points) on 16 vCPUs, summing to 6.8 min.", "BoltzTraP2, band interpolation and Boltzmann transport (20 atoms, 16 bands, 631 irreducible k-points): 12 s on 4 vCPUs (Intel Xeon).", "Together these used 1.8 vCPU-hours."]}}